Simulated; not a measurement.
{"reaction": "[AuI₂]⁻ + I⁻ ⇌ [AuI₃]²⁻", "what": "Binding of I⁻, to give Au(I) with 3 × iodide, at a net charge of −2", "ligand": {"name": "iodide", "as_a_neutral_molecule": "HI", "SMILES_without_its_movable_protons,_and_with_its_donors_numbered": "[I-:1]"}, "about": "An equilibrium in water at 25 °C and infinite dilution, of the sort that decides what wet etches, cleans and polishes dissolve and keep in solution. A complex here has one central atom, and is given in its lowest form found, with whatever number of bound waters that has. Ions and ligands are crossed to fill series, so many of these species would really precipitate, polymerise or react further, or form too slowly to be seen, and none of that is considered.", "series": ["Binding of I⁻, to give M(I) with 3 × iodide, at a net charge of −2", "Binding of L, with a charge of −1, to give Au(I) with 3 × L, at a net charge of −2", "Binding of I⁻, to give Au(I) with n × iodide, at a net charge of +1 − n"], "method": {"solvent": "There are two models of the water, both inside a continuum. The fuller one gives each solute 12 explicit outer waters, beyond any that are bound to its centre. The other has no outer waters. The continuum has no hydrogen bonds, and hydrates small or highly charged ions too weakly, so without outer waters a reaction that neutralises charge is often too favourable by many powers of ten.", "structures": "The learned potential OrbMol-v2, with a cheap continuum and corrections from DFT, searched the number of bound waters, the donors, the protons' places, the shape and the conformation. The lowest forms were then relaxed in B3LYP-D4 by PySCF, in C-PCM water with SMD's radii, with def2-SVP on H to F, def2-TZVP on heavier atoms (less the main groups' f functions), and diffuse functions on N, chalcogens and halogens. They were ranked by their free energy in ωB97M-V, the main method, less 8 kJ/mol for each bound water, which is our estimate of its gain from outer waters. The lowest was given outer waters, as were any close second and any likely form with one or two more bound waters, which may last only among outer ones. The lowest of those was then taken, by that method and the potential's vibrations, or by DFT's own where those were in doubt. It's used in every method. The model with no outer waters uses the form from which that cluster was begun, which needn't be its own lowest. Except under its clusters, a species is described below as it is with no outer waters.", "outer_waters": "The learned potential searched about 250 arrangements of the outer waters on that form, and B3LYP-D4 relaxed the whole of the likeliest cluster in which the solute keeps its protons and ligands. Its vibrations are from one-sided differences of DFT's forces, less the potential's estimate of their anharmonic error. A solute X has the chemical potential of X(H₂O)₁₂, less that of (H₂O)₁₂ at a twelfth of the liquid's concentration. One minimum so stands for the liquid's many arrangements. Bound waters may come off as it relaxes, which leaves more than 12 outer ones, and those further ones are subtracted at water's own chemical potential. The solute's conformation isn't searched again among the waters, so it may keep an inner hydrogen bond that they would really open. A free ligand, or an ion with only water's ligands, usually has the mean of two or three independent searches. Any CCSD(T) value with outer waters is ωB97M-V's, plus what CCSD(T) changes in the reaction without them, in which each proton is for this counted as H₃O⁺ less H₂O. There is none if a species has another form among the waters.", "free_energies": "All methods share the terms for nuclear motion: a rigid rotor with B3LYP-D4's unscaled harmonic vibrations, from differences of its forces, with Grimme's free-rotor entropy for modes under about 100 cm⁻¹. Small imaginary wavenumbers, which waters' nearly free turns often give, count as real. The terms include the spin's multiplicity and the symmetry number, which for a complex and its clusters is that of its donors on the nearest ideal polyhedron, halved if it's chiral and its ligand isn't. A linear complex has the whole molecule's, if that is larger. Other forms, conformers and orbital degeneracy aren't counted. Solutes are at 1 mol/L, and water is the pure liquid.", "energies": "Final energies are single points by PySCF, in the def2-TZVPD basis with density fitting, in SMD's continuum of water at 25 °C, with SMD18's radii for Br and I and at least 2 Å for each metal. Elements past Kr have def2's scalar-relativistic core potentials, and there is no other relativity, no spin–orbit coupling and no counterpoise correction. The second continuum is C-PCM, with 1.2 times the van der Waals radii (1.32 Å for H, and at least 2.4 Å for metals) and no surface tensions. The values in a vacuum are on the same structures. There most ions with two or more negative charges don't bind their last electrons, which only the basis holds in. CCSD(T) is a composite estimate of its basis limit in a vacuum, with ωB97M-V's solvation energy added: Hartree–Fock in quadruple zeta, MP2's correlation extrapolated from triple and quadruple zeta (both by PySCF), and Psi4's DLPNO-CCSD(T) less its local MP2 in triple zeta, with its normal cut-offs, but for a tight one on pairs and looser ones on triples. The bases are jun-cc-pV(n+d)Z for H, B to F and Al to Cl, cc-pwCVnZ for the d block, and aug-cc-pwCVnZ less its highest diffuse shell for the heavier p block, with core potentials from Cu on. The d block's outer cores and the heavier p block's d shells are correlated, and other cores are frozen. On 14 small reactions of ours, the local approximation was 0.014 eV (0.6% of their mean size) from canonical CCSD(T) on average, and at most 0.04 eV (3%), and bound every complex a little too weakly.", "water": "With outer waters, a water molecule's chemical potential is the step from (H₂O)₁₂ to (H₂O)₁₃, by the means of about 16 searches of each. Without them, it's that of one molecule in the continuum, at 55.34 mol/L.", "properties": "Charges, spins and Wiberg's bond orders are of ωB97M-V's orbitals in SMD, in intrinsic atomic orbitals that are built on the free atoms' Hartree–Fock orbitals. The frontier levels are that calculation's too, where the lowest empty one is often a diffuse state, and the dipole is about the centre of mass.", "tests": "Of 464 species that were searched again with twice the starts, 13 came out over 14 kJ/mol lower with outer waters, which is 2.5 powers of ten in a constant, and 13 as much higher. The largest fall was 25 kJ/mol. Of 925 searches of outer waters on ions that had several, 1 ended over 25 kJ/mol above their middle one, or the lower of two. Such a stray is left out, but wouldn't be noticed in a complex with a ligand, which nearly always has only one. In 189 reactions with no outer waters, ωB97M-V/def2-QZVPPD was 2.9 kJ/mol from the main method on average (4.2% of their free energies' mean size). In 189 reactions with no outer waters, ωB97M-V by Psi4 was 0.9 kJ/mol from the main method on average (1.3% of their free energies' mean size).", "runs": "The runs below include those on rival forms, whose warnings needn't apply to the forms that are used."}, "doubts": ["Some of these results are doubtful; see the notes after them."], "results": [{"model": "with 12 outer waters", "equation": "[AuI₂]⁻ + I⁻ ⇌ [AuI₃]²⁻", "known_error": "Against 553 binding constants that were measured, or follow from measured constants, ωB97M-V's values with 12 outer waters were 2.5 powers of ten off on average (50% of their mean size), with a mean error of +1.8. The other methods' average misses were: PBE0-D3(BJ) 3.3, r²SCAN-D4 2.9, CCSD(T) 2.5 (on 131). Between like-charged cases that differ only in the ion or the ligand, the 2741 changes were off by 67% of their measured mean size, and 92% of the 1754 of a power of ten or more had the right sign. Within one oxidation state, the 2708 changes were off by 67% of their measured mean size, and 92% of the 1736 of a power of ten or more had the right sign. The check of ωB97M-V, whose marks were 2 powers of ten, 50% and 85%, was missed. For the 270 with a ligand that we class, like this one, as binding by one donor, the mean error was +0.3, with a standard deviation of 1.9. For the 12 with this case's charges, the mean error was −0.8, with a standard deviation of 2.0. For the 4 with this ligand, the mean error was −0.8. Too few have this ion to give an error for those.", "scatter": "Independent searches of one solute's outer waters scatter by about 6 kJ/mol, which here is a standard deviation of about 1.5 in the value.", "log₁₀ K of binding": {"ωB97M-V": -4.9, "PBE0-D3(BJ)": -5.8, "r²SCAN-D4": -6.9, "CCSD(T)": -7.0}, "agreement": "The 4 methods agree in sign, and span 2.1, or 43% of ωB97M-V's value. They share the structures and the model of the water, whose errors aren't in that spread."}, {"model": "with no outer waters", "equation": "[AuI₂]⁻ + I⁻ ⇌ [AuI₃]²⁻", "known_error": "Against 553 binding constants that were measured, or follow from measured constants, ωB97M-V's values with no outer waters were 9.3 powers of ten off on average (185% of their mean size), with a mean error of +9.3. The other methods' average misses were: PBE0-D3(BJ) 10.0, r²SCAN-D4 10.1, LC-ωPBE-D3(BJ) 10.4, CCSD(T) 9.1 (on 188). Between like-charged cases that differ only in the ion or the ligand, the 2741 changes were off by 121% of their measured mean size, and 93% of the 1754 of a power of ten or more had the right sign. Within one oxidation state, the 2708 changes were off by 120% of their measured mean size, and 93% of the 1736 of a power of ten or more had the right sign. The check of ωB97M-V, whose marks were 2 powers of ten, 50% and 85%, was missed. For the 270 with a ligand that we class, like this one, as binding by one donor, the mean error was +6.9, with a standard deviation of 5.1. For the 12 with this case's charges, the mean error was +3.5, with a standard deviation of 5.4. For the 4 with this ligand, the mean error was +4.8. Too few have this ion to give an error for those.", "log₁₀ K of binding": {"ωB97M-V": -4.8, "PBE0-D3(BJ)": -5.3, "r²SCAN-D4": -5.7, "LC-ωPBE-D3(BJ)": -5.2, "CCSD(T)": -6.9}, "agreement": "The 5 methods agree in sign, and span 2.1, or 44% of ωB97M-V's value. They share the structures and the model of the water, whose errors aren't in that spread.", "in_another_continuum": {"ωB97M-V in C-PCM": -4.7}}], "free_energy's_parts_kJ_per_mol": {"ωB97M-V energy in a vacuum": 244.7, "ωB97M-V SMD solvation": -233.4, "B3LYP-D4 nuclear motion, with spin and symmetry": 16.3, "total with no outer waters": 27.6, "ωB97M-V change to the model with outer waters": 0.5, "total with 12 outer waters": 28.2}, "species": [{"species": "[AuI₂]⁻", "spin": "singlet", "coordination_number": 2, "shape": "linear", "bonds_to_the_centre": [{"donor": "I", "B3LYP-D4_lengths_Å": [2.627, 2.627], "ωB97M-V_bond_orders": [0.47, 0.47]}], "ωB97M-V_charges_e": {"Au": 0.25, "I, on average": -0.62}, "ωB97M-V_levels_eV": {"highest filled": -8.455, "lowest empty": 0.73}, "ωB97M-V_dipole_D": 0.01, "ωB97M-V_SMD_solvation_energy_kJ_per_mol": -175.9, "CCSD_T1_diagnostic": 0.0119, "B3LYP-D4_zero_point_energy_kJ_per_mol": 2.5, "B3LYP-D4_symmetric_stretch_of_the_bonds_to_the_centre_cm⁻¹": 138, "symmetry_number": 2, "searched": {"relaxations by the learned potential": 264, "constitutions ranked by DFT": 4, "forms that DFT began to relax": 5}, "its_clusters_with_outer_waters": [{"hydrogen_bonds_given_to_the_outer_waters": 0, "hydrogen_bonds_taken_from_them": 6, "ωB97M-V_charge_on_them_e": -0.19, "B3LYP-D4_bonds_to_the_centre_Å": {"I": [2.628, 2.629]}, "ωB97M-V_chemical_potential_less_that_with_no_outer_waters_kJ_per_mol": 7.6}]}, {"species": "I⁻", "spin": "singlet", "ωB97M-V_most_negative_donor's_charge_e": -1.0, "ωB97M-V_levels_eV": {"highest filled": -8.031, "lowest empty": 1.075}, "ωB97M-V_dipole_D": 0.0, "ωB97M-V_SMD_solvation_energy_kJ_per_mol": -234.9, "CCSD_T1_diagnostic": 0.0065, "B3LYP-D4_zero_point_energy_kJ_per_mol": 0.0, "symmetry_number": 1, "its_clusters_with_outer_waters": [{"hydrogen_bonds_given_to_the_outer_waters": 0, "hydrogen_bonds_taken_from_them": 4, "ωB97M-V_charge_on_them_e": -0.2, "ωB97M-V_chemical_potential_less_that_with_no_outer_waters_kJ_per_mol": -5.4}, {"hydrogen_bonds_given_to_the_outer_waters": 0, "hydrogen_bonds_taken_from_them": 5, "ωB97M-V_charge_on_them_e": -0.24, "ωB97M-V_chemical_potential_less_that_with_no_outer_waters_kJ_per_mol": -13.8}, {"hydrogen_bonds_given_to_the_outer_waters": 0, "hydrogen_bonds_taken_from_them": 4, "ωB97M-V_charge_on_them_e": -0.22, "ωB97M-V_chemical_potential_less_that_with_no_outer_waters_kJ_per_mol": -7.8}]}, {"species": "[AuI₃]²⁻", "spin": "singlet", "coordination_number": 3, "shape": "trigonal planar", "bonds_to_the_centre": [{"donor": "I", "B3LYP-D4_lengths_Å": [2.75, 2.754, 2.945], "ωB97M-V_bond_orders": [0.35, 0.35, 0.2]}], "ωB97M-V_charges_e": {"Au": 0.31, "I, on average": -0.77}, "ωB97M-V_levels_eV": {"highest filled": -7.361, "lowest empty": 0.714}, "ωB97M-V_dipole_D": 2.42, "ωB97M-V_SMD_solvation_energy_kJ_per_mol": -644.2, "CCSD_T1_diagnostic": 0.0104, "B3LYP-D4_zero_point_energy_kJ_per_mol": 2.3, "B3LYP-D4_symmetric_stretch_of_the_bonds_to_the_centre_cm⁻¹": 111, "symmetry_number": 6, "searched": {"relaxations by the learned potential": 352, "constitutions ranked by DFT": 2, "forms that DFT began to relax": 3}, "B3LYP-D4_harmonic_wavenumbers_cm⁻¹": "10i 26 44 72 110 130", "B3LYP-D4_atoms_Å": "Au 0.000 0.000 0.000; I 0.032 2.570 0.989; I -2.491 -1.389 0.737; I 1.690 -1.590 -1.475", "its_clusters_with_outer_waters": [{"hydrogen_bonds_given_to_the_outer_waters": 0, "hydrogen_bonds_taken_from_them": 9, "ωB97M-V_charge_on_them_e": -0.38, "B3LYP-D4_bonds_to_the_centre_Å": {"I": [2.783, 2.812, 2.814]}, "ωB97M-V_chemical_potential_less_that_with_no_outer_waters_kJ_per_mol": -0.8}], "the_first_cluster's_B3LYP-D4_atoms_Å": "Au 0.000 0.000 0.000; I 1.930 1.526 1.361; I -1.623 -1.829 1.328; I -0.256 0.437 -2.768; O 1.326 -6.640 -2.976; H 1.268 -5.726 -2.603; H 1.983 -6.574 -3.685; O -0.564 0.616 3.868; H 0.231 0.884 3.368; H -0.894 -0.154 3.366; O -2.356 2.599 2.980; H -1.830 3.078 2.301; H -1.733 1.929 3.345; O 2.617 -1.864 -2.536; H 1.942 -1.177 -2.685; H 2.091 -2.690 -2.393; O 1.140 -4.112 -1.906; H 0.219 -3.760 -1.956; H 1.381 -4.108 -0.947; O 3.409 -1.648 0.097; H 3.002 -0.844 0.468; H 3.159 -1.637 -0.861; O -3.792 1.125 1.150; H -3.330 1.636 1.862; H -3.346 0.258 1.157; O -2.649 2.551 -0.911; H -3.098 1.978 -0.240; H -2.105 1.939 -1.439; O 2.007 -3.926 0.708; H 2.540 -3.101 0.579; H 2.655 -4.614 0.921; O -0.935 3.762 0.838; H -0.137 3.200 0.870; H -1.514 3.340 0.149; O -1.394 -2.994 -2.136; H -1.176 -2.113 -2.496; H -1.640 -2.802 -1.211; O -0.188 6.298 0.026; H -0.463 5.402 0.333; H -0.422 6.890 0.756"}], "notes_on_the_results": {"doubts": ["[AuI₃]²⁻: Other clusters with outer waters were dropped as DFT relaxed them (in 3 attempts, a ligand came off the centre), so any that lasted may be untypical."]}, "run_times": ["a search by a learned potential (OrbMol-v2, with a cheap continuum), with single points by B3LYP-D4 in C-PCM water in PySCF, 3 runs (3 to 4 atoms): 18 to 40 s each on 8 vCPUs (AMD EPYC).", "relaxation of the likeliest forms by B3LYP-D4 in C-PCM water, in PySCF, 4 runs (3 to 6 atoms): 17 to 84 s each on 4 vCPUs (AMD EPYC).", "a search by a learned potential (OrbMol-v2, with a cheap continuum), with single points and forces by B3LYP-D4 in C-PCM water in PySCF, 2 runs (4 to 6 atoms): 47 to 58 s each on 8 vCPUs (AMD EPYC).", "vibrations by B3LYP-D4 in C-PCM water, in PySCF, 3 runs (3 to 4 atoms): 5 to 72 s each on 4 vCPUs (AMD EPYC).", "def2-TZVPD single points in PySCF, in four functionals in SMD water, and in ωB97M-V also in C-PCM and a vacuum, 4 runs (1 to 4 atoms): 9 to 163 s each on 4 vCPUs (AMD EPYC, Intel Xeon).", "a search for forms with more bound waters by a learned potential (OrbMol-v2, with a cheap continuum), with single points by B3LYP-D4 in C-PCM water in PySCF (6 atoms): 22 s on 8 vCPUs (AMD EPYC).", "a search of outer waters by a learned potential (OrbMol-v2, with a cheap continuum), 5 runs (37 to 40 atoms): 407 to 723 s each on 32 vCPUs (AMD EPYC).", "relaxation with outer waters by B3LYP-D4 in C-PCM water, in PySCF, 5 runs (37 to 40 atoms): 264 to 1,233 s each on 16 vCPUs (AMD EPYC, Intel Xeon).", "vibrations with outer waters by B3LYP-D4 in C-PCM water, in PySCF, 5 runs (37 to 40 atoms): 628 to 1,955 s each on 32 vCPUs (AMD EPYC, Intel Xeon).", "def2-TZVPD single points in PySCF, in three functionals in SMD water, 2 runs (39 to 40 atoms): 510 to 630 s each on 16 vCPUs (AMD EPYC).", "single point by B3LYP-D4 in C-PCM water, in PySCF (1 atoms): 11 s on 4 vCPUs (Intel Xeon).", "def2-TZVPD single points in PySCF, in three functionals in SMD water, 3 runs (37 atoms): 615 to 781 s each on 8 vCPUs (AMD EPYC)."]}